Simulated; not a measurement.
{"formula": "Sc4Zn2InGa", "space_group": "R-3m", "property": "surface energy and work function", "of": {"face": "(0 0 0 1)", "terminations": ["half a plane of Zn, with Sc at 0.80 Å beneath it as cut", "half a plane of Zn, with Sc at 1.15 Å beneath it as cut"]}, "method": {"name": "r²SCAN on a slab", "program": "dft", "known_error": "In our r²SCAN tests, work functions were 0.2 eV too low on average and up to 0.7 (37 faces of 16 crystals), and five elements' mean surface energies within 21% of measurement; compounds' are untested."}, "notes": ["The surface stress is rough: in our test on one face of a metal, it went from 0.8 to 1.9 N/m with the mesh and the thickness.", "The cut leaves half of one plane on each side, and a face that ends in a whole plane can have very different values.", "The slab's two sides differ, so its energy and stress are their means, and any pair of numbers is in the order of the terminations.", "The slab is bare and stoichiometric. A learned potential (PET-OMat) chose its cut and starting positions, from which r²SCAN relaxed it, with its middle held. A reconstruction may have been missed, and no other thickness was tried."], "values": {"mean_surface_energy_J_per_m2": 1.45, "work_function_eV": [3.67, 3.73], "mean_tensile_surface_stress_averaged_over_directions_N_per_m": 1.1, "outer_atoms_move_out_from_slab_middle_A": [{"Zn": -0.26}, {"Zn": -0.3}]}, "structure": {"cell": {"a": 4.792, "c": 23.459}, "sites": [["Sc", "6c", 0, 0, 0.1293], ["Sc", "6c", 0, 0, 0.3796], ["Zn", "6c", 0, 0, 0.2529], ["In", "3a", 0, 0, 0], ["Ga", "3b", 0, 0, 0.5]], "relaxed_in": "r²SCAN", "starting_structure": "a calculated one from the Alexandria database", "slab": {"atoms": 32, "thickness_A": 15.6, "surface_cell": {"a": 4.79, "b": 8.3, "gamma": 90.0}}}, "ground_state": {"method": "r²SCAN", "program": "dft", "energy_above_hull_meV_per_atom": 12, "magnetic_order": "none"}, "notes_on_the_results": {"notes": ["The cut breaks 20.1 Sc–Zn (2.88 to 2.99 Å), 15.1 Sc–Sc (3.38 Å), 7.5 Zn–In (3.35 Å), 5.0 Sc–Ga (2.82 Å) and 5.0 Sc–In (3.03 Å) bonds per nm², for the two new faces together.", "Another cut of this face gives 1.46 J/m², as the mean of its two sides.", "Another cut of this face gives 1.46 J/m²."]}, "run_times": {"this_property": ["The learned potential PET-OMat, first guess at the structure, which DFT may not use (8 atoms): 11 s on 4 vCPUs (Intel Xeon).", "The learned potential PET-OMat, screening and relaxations of candidate slabs, 3 runs (at most 112 atoms): from 30 s (1 face) to 2.3 min (15 faces) on 16 vCPUs, summing to 3.4 min.", "r²SCAN relaxation in a fixed cell, 6 runs (cell with vacuum): from 22 s (16 atoms, 64 k-points, 4 steps) to 1.7 min (48 atoms, 24 k-points, 5 steps) on 16 vCPUs (Intel Xeon), summing to 7.2 min.", "r²SCAN single point, 11 runs: from 19 s (8 atoms, 1,296 k-points) to 3.0 min (48 atoms, 48 k-points, cell with vacuum) on 16 vCPUs (Intel Xeon), summing to 14 min.", "Together these used 6.7 vCPU-hours.", "These runs were for 6 cuts of its faces together."]}}